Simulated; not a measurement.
{"formula": "BaAu4Al8Si", "space_group": "P4mm", "property": "electric field gradients and quadrupole couplings", "method": {"name": "r²SCAN", "program": "dft", "known_error": "These runs use's own PAW data, which differ from the ground state's."}, "notes": ["The gradients are for atoms at rest. Vzz is the tensor's principal value of largest size. A coupling is the size of eQVzz/h, for the isotope's tabulated quadrupole moment Q (Stone, IAEA, INDC(NDS)-0833, 2021). A site's number counts its element's sites in the structure's order.", "Spin–orbit coupling is left out, which can move the gradients at and beside Au. In our tests it moved some heavy elements' by next to nothing, and Bi's in Bi₂Se₃ by over half."], "caution": "Some of these results are doubtful; see the notes after them.", "values": {"sites": {"Ba": {"Vzz_1e21_V_per_m2": 9.36, "asymmetry": 0.0, "isotope": "137Ba", "quadrupole_coupling_size_MHz": 53.4, "highest_NQR_line_MHz": 26.7}, "Au1": {"Vzz_1e21_V_per_m2": 7.79, "asymmetry": 0.0, "Vzz_axis": "along c", "isotope": "197Au", "quadrupole_coupling_size_MHz": 103, "highest_NQR_line_MHz": 51.5}, "Au2": {"Vzz_1e21_V_per_m2": 12.7, "asymmetry": 0.0, "Vzz_axis": "along c", "isotope": "197Au", "quadrupole_coupling_size_MHz": 168, "highest_NQR_line_MHz": 84.0}, "Au3": {"Vzz_1e21_V_per_m2": -6.48, "asymmetry": 0.0, "Vzz_axis": "along c", "isotope": "197Au", "quadrupole_coupling_size_MHz": 85.7, "highest_NQR_line_MHz": 42.9}, "Au4": {"Vzz_1e21_V_per_m2": -8.26, "asymmetry": 0.0, "Vzz_axis": "along c (towards a neighbouring Si)", "isotope": "197Au", "quadrupole_coupling_size_MHz": 109, "highest_NQR_line_MHz": 54.6}, "Al1": {"Vzz_1e21_V_per_m2": 2.1, "asymmetry": 0.23, "isotope": "27Al", "quadrupole_coupling_size_MHz": 7.45, "highest_NQR_line_MHz": 2.21}, "Al2": {"Vzz_1e21_V_per_m2": -0.1, "asymmetry": 0.92, "isotope": "27Al", "quadrupole_coupling_size_MHz": 0.366, "highest_NQR_line_MHz": 0.098}, "Al3": {"Vzz_1e21_V_per_m2": 0.33, "asymmetry": 0.96, "isotope": "27Al", "quadrupole_coupling_size_MHz": 1.18, "highest_NQR_line_MHz": 0.313}, "Al4": {"Vzz_1e21_V_per_m2": 1.34, "asymmetry": 0.21, "isotope": "27Al", "quadrupole_coupling_size_MHz": 4.74, "highest_NQR_line_MHz": 1.41}, "Si": {"Vzz_1e21_V_per_m2": null}}}, "structure": {"cell": {"a": 4.329, "c": 14.441}, "sites": [["Ba", "1a", 0, 0, 0], ["Au", "1a", 0, 0, 0.2875], ["Au", "1a", 0, 0, 0.6964], ["Au", "1b", 0.5, 0.5, 0.4927], ["Au", "1b", 0.5, 0.5, 0.8991], ["Al", "2c", 0.5, 0, 0.1906], ["Al", "2c", 0.5, 0, 0.3907], ["Al", "2c", 0.5, 0, 0.5958], ["Al", "2c", 0.5, 0, 0.797], ["Si", "1b", 0.5, 0.5, 0.0853]], "relaxed_in": "r²SCAN", "starting_structure": "a calculated one, made by putting other elements into a structure from the Materials Project or the Crystallography Open Database and relaxing it with the learned potential PET-OMat"}, "ground_state": {"method": "r²SCAN", "program": "dft", "energy_above_hull_meV_per_atom": 10, "magnetic_order": "none"}, "notes_on_the_results": {"notes": ["In 10²¹ V/m², Vzz comes out as −0.13 (asymmetry 0.00) at Si. That isn't given as a value, since it changes much with the k-points.", "At Au1, a coarser mesh of k-points changes the gradient by 7%.", "At Au2, a coarser mesh of k-points changes the gradient by 5%.", "At Au3, a coarser mesh of k-points changes the gradient by 11%.", "By Löwdin's projections in the DFT code, Au1's d orbitals hold 9.48 electrons, and dxy + dx²−y² − (dxz + dyz)/2 − dz² is −0.02, with z along the axis of Vzz; Au2's d orbitals hold 9.49 electrons, and dxy + dx²−y² − (dxz + dyz)/2 − dz² is −0.03, with z along the axis of Vzz; Au4's d orbitals hold 9.57 electrons, and dxy + dx²−y² − (dxz + dyz)/2 − dz² is +0.01, with z along the axis of Vzz. These counts move charge from anions to cations, so they compare only between sites with like neighbours, and to about 0.03 electron. A positive imbalance makes Vzz more positive, but uneven p orbitals, which aren't counted, often outweigh it.", "The gradient at Au1, Au2, Au3 and Au4 is less sure than the known error says. Those of linear gold(I) were 11 to 38% too small, and those of square-planar gold(III) up to 1.9 mm/s off, most of all where the measured one is near zero.", "At Ba, Al1, Al2, Al3 and Al4, a coarser mesh of k-points may change the gradient by up to a quarter, or by 0.04 × 10²¹ V/m² where it is small.", "Where the asymmetry is near 1, Vzz's sign and axis say little.", "The remaining notes are on the crystal's structure and ground state.", "The crystal lies 10 meV per atom above another structure of this formula, one built by analogy with a form of SmAu₄Al₈Si, in space group I4/mmm."]}, "run_times": {"this_property": ["r²SCAN single point with electric field gradients (14 atoms, 726 k-points): 44 s on 4 vCPUs (Intel Xeon).", "r²SCAN single point with electric field gradients on a coarser k-mesh as a check (14 atoms, 324 k-points): 62 s on 4 vCPUs (Intel Xeon).", "r²SCAN single point (14 atoms, 324 k-points): 35 s on 4 vCPUs (AMD EPYC).", "Together these used 9.4 vCPU-minutes."]}}